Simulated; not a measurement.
{"formula": "Rb4CaCd3Cl12", "space_group": "Im-3m", "property": "refractive index and optical absorption", "method": {"name": "r²SCAN+rVV10 by independent particles, moved to HSE06's gap, without excitons, local fields, phonons or spin–orbit coupling", "program": "dft", "known_error": "In our tests on 54 crystals with direct gaps over 1.2 eV, it missed the refractive index measured below the gap by 3% on average, while Abbe numbers were about a quarter too high, and absorption near the edge was often only half the measured."}, "notes": ["The onsets rest on HSE06's gap, which is too narrow in such halides, and leave out excitons, which lower a real edge and so take back part of that error. In our tests on five, that gap lay from 1.5 eV under the measured edge of absorption to 0.3 above it.", "The remaining notes are on the crystal's structure and ground state.", "The gap of a halide in r²SCAN+rVV10 is typically 25 to 35% too narrow, by our tests."], "structure": {"cell": {"a": 10.427}, "sites": [["Rb", "8c", 0.25, 0.25, 0.25], ["Ca", "2a", 0, 0, 0], ["Cd", "6b", 0, 0.5, 0.5], ["Cl", "12d", 0.25, 0, 0.5], ["Cl", "12e", 0.2541, 0, 0]], "relaxed_in": "r²SCAN+rVV10", "starting_structure": "a calculated one from the Alexandria database"}, "values": {"refractive_index_at_long_wavelengths": 1.72, "electronic_permittivity": 2.95, "refractive_index_at_589_nm": 1.74, "abbe_number": 37, "onset_of_direct_absorption_at_1_per_μm_eV": 4.89, "onset_above_band_gap_eV": 0.72, "onset_of_direct_absorption_at_10_per_μm_eV": 5.62, "direct_absorption_at_589_nm_per_μm": 0, "efficiency_of_an_ideal_solar_cell_0.5_μm_thick_by_direct_absorption_percent": 0.0}, "ground_state": {"method": "r²SCAN+rVV10", "program": "dft", "energy_above_hull_meV_per_atom": 24, "magnetic_order": "none"}, "notes_on_the_results": {"notes": ["Every transition is moved up by 0.69 eV, which makes the least direct gap 4.17 eV, as in HSE06. That is also its band gap. The calculated cell is nearly 4 copies of a smaller one, whose bands it folds together, so the least direct gap here may be an indirect gap of that smaller cell.", "The transition across r²SCAN+rVV10's least direct gap, at Γ in this cell's folded zone, is forbidden or nearly so: its Kane energy 2|p|²/m is under 0.01 eV. The first transition at that point whose mean Kane energy is 1 eV or more lies 0.72 eV higher.", "Direct absorption that is under 1 per μm, but can still matter in a thick piece, begins at the least direct gap of 4.17 eV.", "Up to 11 eV, the mean ε₂, smoothed by 0.1 eV, has peaks of 1.5 at 6.3 eV, 4.4 at 8.8 eV, 4.1 at 9.7 eV and 3.3 at 10.8 eV."]}, "run_times": {"this_property": ["HSE06 single point with band energies (20 atoms, 2×2×2 k-mesh, bands at 1 k-point): 19 s on 16 vCPUs (Intel Xeon).", "r²SCAN+rVV10 single point with independent-particle optics (20 atoms, 3×3×3 k-mesh, 201 bands, k·p interpolation between the k-points): 87 s on 4 vCPUs (Intel Xeon).", "r²SCAN+rVV10 single point with independent-particle optics (20 atoms, 3×3×3 k-mesh, 1 k-point for the optics, 48 empty bands): 37 s on 4 vCPUs (Intel Xeon).", "Together these used 13 vCPU-minutes."]}}